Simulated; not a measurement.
{"property": "how strain changes a hop's barrier", "host": "rhombohedral LaAlO3", "formula": "LaAlO3", "defect": "an interstitial Ag", "symbol": "Ag_i", "method": "Plane-wave PAW DFT, in a supercell of 160 sites with one k-point away from Γ, Gaussian smearing of 0.01 eV and no symmetry, at 0 K and without vibrations, dispersion or spin–orbit coupling. The starts are the lowest form and the highest saddle of the lowest path for long-range travel that a search with elastic bands had found in r²SCAN, without strain and with an older build. r²SCAN relaxed the atoms to 0.005 eV/Å without strain, and to 0.01 at each strain of the series. The saddle, to twice those forces, came from a minimum-mode search that tested its curvature and order once but not its ends, and was mostly followed by relaxations across that mode and our own Newton steps along it. HSE06 and PBEsol each moved the atoms again, without strain. Each method has its own lattice and elastic constants, and its cutoff's middle is 570 eV in r²SCAN, 510 eV in HSE06 and 510 eV in PBEsol. Each relaxed cell was searched for lower electronic states, with an open shell's net spin held. A strained one starts from the unstrained structure and magnetic order, so another form may come lower under strain. Dipoles come from the stress less the perfect supercell's, averaged over the defect's own symmetry. Charged formation energies have Kumagai and Oba's correction, with r²SCAN's static permittivity and its slope in the strain. Their dipoles take the band edge's own slope, in place of the program's estimated offset. A barrier is a plain difference of energies.", "known_error": "This kind missed its check against measurements. The main methods missed five measured migration volumes, all small, by 93% of their mean size on average. Only one was in a host with a gap, germanium, where r²SCAN has the right sign but over twice the size. No saddle's anisotropy was checked. A migration volume can depend on the supercell's size, mostly in oxides and Ge. In r²SCAN a larger supercell changed 13 of 77 migration volumes by over 10% and 0.5 Å³, with a median of 19% among those. Ten of them were among the 32 in oxides, and two among the five in Ge.", "definitions": "Strain and stress are positive in tension. The conventional cell's a lies along x and its b in the plane of x and y, and tensors are listed as xx, yy, zz, yz, xz and xy. The elastic dipole is minus the formation energy's slope in the strain, with the atoms' chemical potentials fixed. The relaxation volume is that energy's slope in the pressure, where 1 Å³ is 6.24 meV/GPa. It's the crystal's change of volume at a fixed number of sites. An atom's listed neighbours are only its nearest, and may leave out bonds that are over about a tenth longer. A charged defect's values depend on where its electrons go, and have the Fermi level tied to the valence band's top unless they name the conduction band. Where a strain splits either edge, dipoles and slopes take its mean. The barrier is the saddle's energy over the lowest form's, which needn't lie beside it, and leaves out the defect's formation. The migration dipole is the saddle's less the mean over the lowest form's orientations, and a positive migration volume means that pressure raises the barrier. Under biaxial strain the crystal is a film on the named plane with a free face, and under uniaxial stress a bar along the named direction with free sides, both by linear elasticity. Slopes are for the printed orientation under each equivalent plane or direction. The series takes at each sign the one that lowers the energy most, as if the defect could turn, and does so for the form and the saddle separately, so it gives the easiest copy of this hop, which needn't be enough for long-range travel. The barrier's slopes hold only while a strain splits the lowest form's orientations by less than kT.", "notes": ["This host's stress is far from linear in a strain of 1%, so its elastic constants, and the volumes and slopes that rest on them, are rough.", "This charge needn't be the stable one at a given Fermi level.", "All the methods share a supercell and k-point that needn't have the host's symmetry. Where an unpaired electron has nearly equal orbitals to choose from, that can pick one or turn the dipole.", "The series has no value for the lowest form at a biaxial strain of -2%, a biaxial strain of -1% and a uniaxial strain of -1%, since the whole supercell distorted, so the strained host may not be stable around it.", "In r²SCAN even the far atoms around the saddle moved by a mean 0.12 Å, so its dipole probably depends on the supercell.", "At a uniaxial strain of +1% in r²SCAN, the saddle may have changed its form, as its energy is 16 meV higher than the stresses account for.", "The series has no value for the saddle at a biaxial strain of -2%, since the whole supercell distorted, so the strained host may not be stable around it."], "host_crystal": {"space_group": "R-3c", "a_b_c_Å": {"r²SCAN": [5.369, 5.369, 13.111], "HSE06": [5.359, 5.359, 13.07], "PBEsol": [5.354, 5.354, 13.05]}, "volume_per_atom_Å3": {"r²SCAN": 10.91, "HSE06": 10.83, "PBEsol": 10.8}, "bulk_modulus_GPa": {"r²SCAN": 200, "HSE06": 200, "PBEsol": 195}, "elastic_constants_in_r²SCAN_GPa": {"C11": 335, "C12": 164, "C13": 95, "C14": 47, "C24": -47, "C33": 427, "C44": 114, "C56": 47, "C66": 86}, "band_gap_eV": {"r²SCAN": 4.39, "HSE06": 5.46, "PBEsol": 3.94}, "gap_under_pressure_meV_per_GPa": {"r²SCAN": -5.9, "HSE06": -9.1, "PBEsol": -7.3}}, "lowest_form": {"charge": 2, "net_spin_μB": 1, "structure_in_r²SCAN": {"point_group_within_0.04_Å": "-1", "in_words": "One Ag lies between the sites, with 4 O at 2.06 Å, 2 La at 2.54 Å and 4 Al at 2.76 to 2.77 Å. The host's other largest moves are La by 0.64 Å and La by 0.64 Å. The largest moments, in μB, are 0.33 on Ag, 0.14 on O, 0.14 on O and 0.14 on O.", "nearest_atoms_Å": ["Ag 0.00 0.00 0.00", "O -0.08 -1.64 -1.24", "O 1.53 0.80 -1.12", "O 0.08 1.64 1.24", "O -1.53 -0.80 1.12", "La -1.79 1.06 -1.46", "La 1.79 -1.06 1.46", "Al 1.38 -0.80 -2.25", "Al -1.38 0.80 2.25", "Al 1.38 2.40 0.00", "Al -1.38 -2.40 0.00"]}, "Bader_charges_and_volumes_in_r²SCAN": "Ag +0.81 e and 11.8 Å³; the perfect host's Al +2.60 e and 3.0 Å³; the perfect host's La +2.14 e and 16.6 Å³; the perfect host's O -1.58 e and 11.6 Å³", "elastic_dipole_eV": {"r²SCAN": [30.2, 25.8, 33.4, -3.9, 8.1, -1.9], "HSE06": [29.1, 25.9, 34.6, -4.1, 8.3, -0.7], "PBEsol": [27.3, 25.3, 34.0, -3.4, 7.3, 0.3]}, "relaxation_volume_Å3": {"r²SCAN": 23.8, "HSE06": 23.8, "PBEsol": 23.6}, "relaxation_volume_with_the_Fermi_level_at_the_conduction_band_Å3": {"r²SCAN": 21.9, "HSE06": 20.9, "PBEsol": 21.2}}, "saddle": {"charge": 2, "net_spin_μB": 1, "structure_in_r²SCAN": {"point_group_within_0.04_Å": "1", "in_words": "One Ag has 1 O at 1.98 Å, 2 O at 2.23 to 2.30 Å, 1 Al at 2.29 Å, 1 La at 2.45 Å, 1 Al at 2.62 Å and 1 La at 2.86 Å, and lies 0.86 Å from a site of O, which in the perfect crystal has 6 neighbours at a mean 2.42 Å. One O lies between the sites, with 1 Al at 1.85 Å, 1 Ag at 1.98 Å, 1 O at 2.03 Å and 2 La at 2.30 to 2.40 Å. The host's other largest moves are O by 0.65 Å, La by 0.63 Å, Al by 0.42 Å and O by 0.34 Å. The largest moments, in μB, are 0.45 on O and 0.29 on O.", "nearest_atoms_Å": ["O 0.00 0.99 -0.08", "Ag 0.00 -0.99 0.08", "Al 1.07 0.74 -1.57", "O 1.26 2.51 -0.56", "O -0.71 -1.83 2.02", "Al -2.12 -0.99 0.96", "La -1.88 2.29 -0.34", "O -1.78 -2.39 -0.36", "La 1.04 0.79 2.08", "La 1.23 -3.02 -0.49", "O 2.37 4.63 -0.15"]}, "Bader_charges_and_volumes_in_r²SCAN": "Ag +0.49 e and 13.3 Å³; O -1.17 e and 9.6 Å³", "elastic_dipole_eV": {"r²SCAN": [30.4, 39.5, 37.5, 1.8, -2.3, 0.5], "HSE06": [28.2, 37.8, 40.9, 2.3, -1.4, 2.2], "PBEsol": [25.8, 36.4, 39.8, 2.2, -0.9, 2.2]}, "relaxation_volume_Å3": {"r²SCAN": 28.6, "HSE06": 28.4, "PBEsol": 27.8}, "relaxation_volume_with_the_Fermi_level_at_the_conduction_band_Å3": {"r²SCAN": 26.7, "HSE06": 25.5, "PBEsol": 25.4}}, "hop": {"largest_moves_between_its_ends": "Ag by (1.3, 0.8, 2.2) Å and La by (-0.4, -0.2, -0.8) Å", "barrier_eV": {"r²SCAN": 1.95, "HSE06": 1.87, "PBEsol": 1.88}, "migration_dipole_eV": {"r²SCAN": [2.4, 11.6, 4.1, 1.8, -2.3, 0.5], "HSE06": [0.8, 10.4, 6.4, 2.3, -1.4, 2.2], "PBEsol": [-0.5, 10.2, 5.9, 2.2, -0.9, 2.2]}, "migration_volume_Å3": {"r²SCAN": 4.9, "HSE06": 4.7, "PBEsol": 4.2}, "slopes_of_the_barrier": {"meV_per_%_of_biaxial_strain": {"(0 0 1)": {"r²SCAN": -122, "HSE06": -84, "PBEsol": -69}}, "meV_per_%_of_strain_under_uniaxial_stress": {"[1 0 0]": {"r²SCAN": 55, "HSE06": 71, "PBEsol": 105}, "[1 1 0]": {"r²SCAN": -88, "HSE06": -101, "PBEsol": -107}, "[0 1 0]": {"r²SCAN": -50, "HSE06": -26, "PBEsol": -25}}}, "classical_rates_with_an_assumed_prefactor_of_1e13_per_s": {"at_400_°C": {"log10_of_hops_per_s": {"r²SCAN": -1.6, "HSE06": -1.0, "PBEsol": -1.1}, "factor_at_1_GPa_of_pressure": {"r²SCAN": 0.59, "HSE06": 0.6, "PBEsol": 0.63}, "range_of_the_methods_in_decades": 0.6}}}, "agreement_of_the_methods": "Each of the defect's volumes and slopes has 3 methods. Of the 9 that aren't close to zero, they agree on every sign, and their range is a median 13% of the largest size.", "series_in_r²SCAN": {"hydrostatic_pressure": {"volume_change_%": [-1.5, 0.0, 1.5], "pressure_GPa": [3.11, 0.0, -2.89], "lowest_form": {"mean_distance_from_Ag_to_its_4_nearest_O_Å": [2.053, 2.059, 2.065]}, "saddle": {"mean_distance_from_Ag_to_its_1_nearest_O_Å": [1.971, 1.978, 1.986]}, "barrier_eV": [2.038, 1.945, 1.855]}, "biaxial_strain_on_(0 0 1)": {"strain_%": [-2.0, -1.0, 0.0, 1.0, 2.0], "stress_GPa": [-9.87, -4.75, 0.0, 4.41, 8.51], "volume_change_per_unit_strain": 1.56, "lowest_form": {"mean_distance_from_Ag_to_its_4_nearest_O_Å": [null, null, 2.059, 2.065, 2.072]}, "saddle": {"mean_distance_from_Ag_to_its_1_nearest_O_Å": [null, 1.965, 1.978, 1.993, 2.005]}, "barrier_eV": [null, null, 1.945, 1.84, 1.752]}, "uniaxial_stress_along_[1 0 0]_unless_another_is_named": {"strain_%": [-1.0, 0.0, 1.0], "stress_GPa": [-2.92, 0.0, 3.09], "volume_change_per_unit_strain": 0.35, "lowest_form": {"mean_distance_from_Ag_to_its_4_nearest_O_Å": [null, 2.059, 2.059]}, "saddle": {"direction": ["[1 0 0]", null, "[1 1 0]"], "mean_distance_from_Ag_to_its_1_nearest_O_Å": [1.977, 1.978, 1.981]}, "barrier_eV": [null, 1.945, 1.93]}}, "run_times": ["r²SCAN relaxation and search for lower states of the perfect supercell, in the DFT code (160 atoms): 339 s on 8 vCPUs (AMD EPYC).", "r²SCAN relaxation and search for lower states, in the DFT code (161 atoms): 407 s on 8 vCPUs (AMD EPYC 9755).", "r²SCAN relaxations and searches for lower states under strain of the perfect supercell, in the DFT code, 4 runs (160 atoms): 477 to 950 s each on 8 vCPUs (AMD EPYC).", "r²SCAN relaxations and searches for lower states under strain, in the DFT code (161 atoms): 3,152 s on 8 vCPUs (AMD EPYC 9755).", "r²SCAN saddle search and search for lower states, in the DFT code (161 atoms): 2,823 s on 8 vCPUs (AMD EPYC 9755).", "r²SCAN saddle searches and searches for lower states under strain, in the DFT code (161 atoms): 4,967 s on 8 vCPUs (AMD EPYC 9755).", "HSE06 relaxation and search for lower states of the perfect supercell, in the DFT code (160 atoms): 37 s on one H200.", "HSE06 relaxation and search for lower states, in the DFT code (161 atoms): 32 s on one H100.", "HSE06 saddle search and search for lower states, in the DFT code (161 atoms): 47 s on one H100.", "PBEsol relaxation and search for lower states of the perfect supercell, in the DFT code (160 atoms): 165 s on 8 vCPUs (AMD EPYC).", "PBEsol relaxation and search for lower states, in the DFT code (161 atoms): 301 s on 8 vCPUs (AMD EPYC 9755).", "PBEsol saddle search and search for lower states, in the DFT code (161 atoms): 474 s on 8 vCPUs (AMD EPYC 9755)."]}